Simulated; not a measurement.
{"formula": "PbPu(BO3)2", "space_group": "R-3", "property": "band gap", "method": {"name": "HSE06, without phonons or spin–orbit coupling", "program": "dft", "known_error": "We have no test on such magnets, and in our tests on four magnetic dioxides of actinides HSE06 missed the measured gap by 0.3 eV on average."}, "notes": ["The least direct gap is taken within one spin.", "Spin–orbit coupling, which is left out, splits a partly filled f shell, and may change this gap markedly.", "Coordinates of k are in the reciprocal axes of the conventional cell.", "The remaining notes are on the crystal's structure and ground state.", "A partly filled 5f shell has several states in r²SCAN, and a calculation can end in one that is up to 0.1 eV per atom above the lowest, with another gap and another ranking of the magnetic orders.", "r²SCAN puts the filled 5f levels of plutonium too high and the empty ones too low, so the real gap may be much wider than r²SCAN's, as it was by 1.5 to 2 eV in our tests of three dioxides.", "r²SCAN can choose the wrong magnetic order, or give one to a crystal that really has none."], "caution": "The crystal's structure or ground state is in some doubt; see the notes after the results.", "structure": {"cell": {"a": 5.121, "c": 17.763}, "sites": [["Pb", "3a", 0, 0, 0], ["Pu", "3b", 0, 0, 0.5], ["B", "6c", 0, 0, 0.2438], ["O", "18f", 0.0362, 0.2852, 0.2439]], "relaxed_in": "r²SCAN", "starting_structure": "a calculated one from the Alexandria database"}, "values": {"band_gap_eV": 2.6, "gap_type": "indirect", "valence_top_at": "zone-boundary point k = (0, 0, 1.5)", "conduction_bottom_at": "Γ", "least_direct_gap_eV": 2.71, "least_direct_gap_at": "zone-boundary point k = (0, 0, 1.5)", "band_gap_with_spin_orbit_eV": null}, "ground_state": {"method": "r²SCAN", "program": "dft", "energy_above_hull_meV_per_atom": 64, "band_gap_eV": 1.21, "band_gap_with_spin_orbit_eV": 1.28, "magnetic_order": "ferromagnetic", "kind_of_order_is_decided_in_this_method": false}, "notes_on_the_results": {"notes": ["Both edges belong to the majority spin.", "HSE06 with spin–orbit coupling isn't set up here for magnets. The change that the coupling makes in r²SCAN would leave a gap of 2.67 eV, but what it does to this partly filled shell there needn't hold in HSE06.", "The remaining notes are on the crystal's structure and ground state.", "The ground state's moments on plutonium are the spins alone, without the orbital moments that spin–orbit coupling brings. The real moments on plutonium, and their order, may be quite different, or they may vanish.", "The magnetic order is undecided, since the lowest states are too close to rank with confidence.", "The gap depends on the order: in r²SCAN and on the same k-points, another state, with opposed spins and no net moment, has a gap that is 0.09 eV wider."]}, "run_times": {"this_property": ["HSE06 single point, 2 runs (10 atoms, 4×4×4 k-mesh, spin-polarised): 84 s to 1.8 min each on 16 vCPUs (Intel Xeon).", "PBEsol+U single point, 2 runs (10 atoms, 25 k-points, spin-polarised): 4 s each on 4 vCPUs (Intel Xeon).", "PBEsol+U search for the lowest filling of the orbitals (10 atoms, 25 k-points, spin-polarised, light settings): 45 s on 4 vCPUs (Intel Xeon).", "Together these used 55 vCPU-minutes."]}}